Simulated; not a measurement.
{"title": "Ga(CH₃)₃(g) → Ga(CH₃)₂* + CH₃*, at an adatom and the nearest rest atom (bare Ga and bare N) on GaN(000-1)-2×2 with Ga adatoms", "sort": "dissociative adsorption", "process": "epitaxy on GaN from the vapour, or its doping, pretreatment or contamination", "equation": "Ga(CH₃)₃(g) → Ga(CH₃)₂* + CH₃*", "surface": "GaN(000-1)-2×2 with Ga adatoms: the face that ends in N, with one adatom over a hollow and one rest atom in each 2×2 unit. It is clean. The site is an adatom and the nearest rest atom (Ga and N), which are bare. In the equation, * marks a group on the surface.", "molecules": ["trimethylgallium"], "series": [{"series": "dissociative adsorption, as the face changes (reaction: Ga(CH₃)₃(g) → Ga(CH₃)₂* + CH₃*; crystal: GaN; cover of the other sites: none)", "what_changes": "the face", "here": "(000-1)-2×2 with metal adatoms, at an adatom and the nearest rest atom (bare Ga and bare N)"}, {"series": "dissociative adsorption, as the reaction changes (crystal: GaN; face: (000-1)-2×2 with metal adatoms; cover of the other sites: none; at an adatom and the nearest rest atom (bare Ga and bare N))", "what_changes": "the reaction", "here": "Ga(CH₃)₃(g) → Ga(CH₃)₂* + CH₃*"}, {"series": "dissociative adsorption, as the crystal changes (reaction: Ga(CH₃)₃(g) → Ga(CH₃)₂* + CH₃*; face: (000-1)-2×2 with metal adatoms; cover of the other sites: none; site: an adatom and the nearest rest atom)", "what_changes": "the crystal", "here": "GaN, at an adatom and the nearest rest atom (bare Ga and bare N)"}], "method": {"slab": "The slab has 8 atomic layers, and was built at the bulk's r²SCAN+rVV10 lattice constants. Its lowest two layers are held, as is the underside's ending of H on three dangling bonds in four and NH₃ on the fourth. The top's reconstruction and cover were chosen, and weren't tested against others. For this record DFT relaxed all but the 45 held atoms of the slab's 120 (Ga₅₁N₅₁H₁₈), in a periodic cell of 11.01 by 11.01 Å at 120° (1.05 nm²) that is 27.5 Å high.", "dft": "Plane-wave PAW DFT in our DFT code, with a cutoff of 510 eV (around which the plane waves fade out), a 2×2 mesh of k-points shifted from Γ by 0.5 and 0.5 of a step, Gaussian smearing of 0.02 eV and a dipole correction. Each gas is one molecule in a box, at the same cutoff. Structures were converged on r²SCAN+rVV10's own forces, to 0.03 eV/Å unless a doubt says otherwise, by our optimiser, in which a learned potential only chooses the next point. Each energy is then a single point with a search for lower electronic states, magnetic ones included. The values in HSE06-D3(BJ), rev-vdW-DF2, RPBE and ωB97M-V are such single points on r²SCAN+rVV10's structures, and not those methods' own minima or saddles. RPBE has no dispersion term, so can put a state that dispersion binds, as it does a large adsorbed molecule, far too high.", "search": "Paths were searched with the potential PET-MAD (PET-MAD-S 1.6, learned from r²SCAN without spin), with D3(BJ) added. From 2 choices of reacting atoms it relaxed 112 poses with the bonds half made, tried to climb from 16 of them to saddles, and drove the bonds from 10 other starts, and found 12 paths, repeats included. The choices were of these sorts: Ga(CH₃)₂ goes to the Ga adatom and CH₃ to the N rest atom; Ga(CH₃)₂ goes to the N rest atom and CH₃ to the Ga adatom. One of the lowest paths was then tried in DFT. Each saddle has a negative curvature in DFT, and was followed down on both sides. A lower path, or another reaction altogether, may exist. Any barrier between the gas and the path's start wasn't searched for in DFT.", "zero_point_terms": "They are harmonic, from the vibrations of 15 atoms at and around the reacting bonds, with all the others held. Each is for r²SCAN+rVV10's own states, and needn't suit a method whose value is between others. None is given for a value whose free molecule isn't wholly among those atoms.", "warnings": "The optimiser's points go through the program's interface for dynamics, which can warn of a trajectory's energy whenever the search jumps to an unrelated structure. A real change of electronic state at a given structure shows against its single point, and is then listed as a doubt."}, "known_errors": ["This sort of step missed our check against measurements. Against 3 measured activation energies of hydrides' and HCl's sticking on Si(001) and Ge(001), with zero-point terms added and the lowest of our mechanisms for each, r²SCAN+rVV10 was off by 0.33 eV on average (98% of their mean size), and too low in each. On the same structures the error was 0.26 eV (77%) in HSE06-D3(BJ), 0.21 eV (62%) in rev-vdW-DF2, 0.19 eV (57%) in RPBE. An apparent activation energy of sticking is only a rough measure of the saddle's energy from the gas.", "In 94 random steps of this kind, a second search with two to four times the tries found a path more than 0.1 eV lower, or one with no barrier, in 6, where barriers averaged 1.0 eV. Six slower ones hadn't ended, and neither search can find a mechanism that wasn't among its routes.", "On our structures, mostly of non-metals, VASP's single points repeated 133 of r²SCAN+rVV10's barriers to 0.008 eV on average (1% of their mean size), and 159 reaction energies to 0.012 eV (1%). A finer k-mesh moved such values by under 0.01 eV on average (under 1%), and by 0.17 eV at most.", "Energies are electronic ones, extrapolated to no smearing, with no zero-point, thermal or entropy terms and no spin–orbit coupling. They hold for this slab and coverage, and the slab's size wasn't varied for this case."], "reacting_bonds": {"site_and_mechanism": "Ga(CH₃)₂ goes to the N rest atom and CH₃ to the Ga adatom", "bonds_to_form": ["Ga121–N4", "C122–Ga119"], "bonds_to_break": ["Ga121–C122"]}, "outcome": "One saddle was found on the path.", "values": [{"quantity": "barrier", "definition": "The energy of the saddle less that of the path's start.", "eV": {"r²SCAN+rVV10": 0.02, "HSE06-D3(BJ)": 0.02, "rev-vdW-DF2": 0.02, "RPBE": 0.03, "ωB97M-V": 0.03}, "agreement": "The slab's 4 methods with dispersion span 0.01 eV.", "zero_point_term_to_add_eV": {"r²SCAN+rVV10": 0.0}}, {"quantity": "saddle's energy from the gas", "definition": "The energy of the saddle less that of the reactants apart. It's negative where the saddle lies below the gas's level.", "eV": {"r²SCAN+rVV10": -2.24, "HSE06-D3(BJ)": -2.52, "rev-vdW-DF2": -1.76, "RPBE": -0.55, "ωB97M-V": -2.44}, "agreement": "The slab's 4 methods with dispersion agree on the sign, and span 0.76 eV, or 34% of r²SCAN+rVV10's value. RPBE, without dispersion, has the same sign as r²SCAN+rVV10."}, {"quantity": "reverse barrier", "definition": "The energy of the saddle less that of the path's end.", "eV": {"r²SCAN+rVV10": 1.26, "HSE06-D3(BJ)": 1.29, "rev-vdW-DF2": 1.36, "RPBE": 1.58, "ωB97M-V": 1.41}, "agreement": "The slab's 4 methods with dispersion span 0.15 eV, or 12% of r²SCAN+rVV10's value.", "zero_point_term_to_add_eV": {"r²SCAN+rVV10": -0.03}}, {"quantity": "adsorption energy", "definition": "The energy of the path's start less that of the reactants apart. It's negative where the gas binds, before it reacts. Only places near the reacting sites were searched.", "eV": {"r²SCAN+rVV10": -2.26, "HSE06-D3(BJ)": -2.54, "rev-vdW-DF2": -1.77, "RPBE": -0.57, "ωB97M-V": -2.47}, "agreement": "The slab's 4 methods with dispersion agree on the sign, and span 0.77 eV, or 34% of r²SCAN+rVV10's value. RPBE, without dispersion, has the same sign as r²SCAN+rVV10."}, {"quantity": "reaction energy", "definition": "The energy of the path's end less that of the reactants apart. It's negative where the step releases energy. The product is the minimum in which this path ends, and may not be the lowest.", "eV": {"r²SCAN+rVV10": -3.5, "HSE06-D3(BJ)": -3.8, "rev-vdW-DF2": -3.11, "RPBE": -2.13, "ωB97M-V": -3.85}, "agreement": "The slab's 4 methods with dispersion agree on the sign, and span 0.74 eV, or 21% of r²SCAN+rVV10's value. RPBE, without dispersion, has the same sign as r²SCAN+rVV10."}], "rate_constants": {"about": "log₁₀ of rates in s⁻¹ over one saddle at one site, by harmonic transition-state theory. Each takes its method's energies, and r²SCAN+rVV10's quantum vibrations of the atoms that the zero-point terms cover, with those under 50 cm⁻¹ raised to that. The spread is that of the methods with dispersion. It isn't the whole error, since tunnelling, other paths, anharmonic motion and the other atoms' entropy are left out. None is given where a barrier is too low for the theory, or from a molecule that the method binds by under 3kT. They haven't been checked against measurements, and aren't rates of growth or etching.", "tables": [{"of": "Backwards from the path's end over the saddle.", "rates": [{"celsius": 700, "log10_per_second": {"r²SCAN+rVV10": 5.4, "HSE06-D3(BJ)": 5.3, "rev-vdW-DF2": 4.9, "RPBE": 3.7, "ωB97M-V": 4.6}, "spread_in_decades": 0.8}, {"celsius": 900, "log10_per_second": {"r²SCAN+rVV10": 6.5, "HSE06-D3(BJ)": 6.4, "rev-vdW-DF2": 6.1, "RPBE": 5.1, "ωB97M-V": 5.8}, "spread_in_decades": 0.7}, {"celsius": 1100, "log10_per_second": {"r²SCAN+rVV10": 7.3, "HSE06-D3(BJ)": 7.2, "rev-vdW-DF2": 6.9, "RPBE": 6.1, "ωB97M-V": 6.7}, "spread_in_decades": 0.6}]}]}, "states": {"about": "All of these are r²SCAN+rVV10's, unless a key names another method. An atom's number is its place in the cell, and a bonded neighbour is any atom within about 1.3 times the sum of the covalent radii, which at a saddle can be a mere contact. Energies count from the surface before the step, with any arriving gas far away. An imaginary wavenumber is from DFT's curvature along a direction that the optimiser's model gave, so its size is a lower limit. Stiff vibrations are the harmonic ones above 1300 cm⁻¹, of the atoms around the reacting bonds alone. A slab's gap and edges are those of the whole thin slab at its k-points, surface states and underside included, so they aren't the material's own. Those points omit Γ, so they can overstate even the slab's gap, and serve only to compare states. Where a molecule has no bound empty level, its LUMO is a state of its box. The dipole is the whole cell's, and is positive where its positive end is on top.", "in_order": [{"state": "the surface before the step", "is": "a minimum", "bonded_neighbours_Å": {"N4": "Ga16 1.85, Ga13 1.85, Ga18 1.85", "Ga119": "N5 1.95, N8 1.95, N10 1.95"}, "bader_charges_e": {"N4": -1.61, "Ga119": 1.39}, "gap_eV": {"r²SCAN+rVV10": 1.23, "HSE06-D3(BJ)": 1.93}, "band_edges_from_the_vacuum_eV": {"r²SCAN+rVV10": {"highest_filled": -5.01, "lowest_empty": -3.78}, "HSE06-D3(BJ)": {"highest_filled": -5.23, "lowest_empty": -3.3}}, "dipole_e_Å": -0.21}, {"state": "the arriving gas", "is": "a molecule of GaC₃H₉", "lengths_Å": {"Ga121–C122": 1.96}, "stiff_vibrations_per_cm": [1447, 1454, 3019, 3089, 3118], "bonded_neighbours_Å": {"Ga121": "C126 1.96, C122 1.96, C130 1.96", "C122": "H124 1.09, H125 1.09, H123 1.09, Ga121 1.96"}, "bader_charges_e": {"Ga121": 1.31, "C122": -0.41}, "homo_lumo_gap_eV": {"r²SCAN+rVV10": 5.45, "HSE06-D3(BJ)": 6.18}}, {"state": "the path's start", "is": "a minimum", "energy_eV": -2.26, "lengths_Å": {"Ga121–N4": 2.01, "C122–Ga119": 2.59, "Ga121–C122": 2.03}, "stiff_vibrations_per_cm": [1458, 1465, 2951, 3057, 3092], "bonded_neighbours_Å": {"N4": "Ga13 1.93, Ga16 1.93, Ga18 1.93, Ga121 2.01", "Ga119": "N10 1.96, N8 1.98, N5 1.98", "Ga121": "N4 2.01, C122 2.03, C126 2.04, C130 2.04", "C122": "H124 1.09, H123 1.10, H125 1.10, Ga121 2.03"}, "bader_charges_e": {"N4": -1.64, "Ga119": 1.49, "Ga121": 1.44, "C122": -0.44, "sum over the atoms from the gas": 0.07}, "gap_eV": {"r²SCAN+rVV10": 1.59, "HSE06-D3(BJ)": 2.36}, "dipole_e_Å": -0.02}, {"state": "the saddle", "is": "a saddle", "energy_eV": -2.24, "lengths_Å": {"Ga121–N4": 2.0, "C122–Ga119": 2.37, "Ga121–C122": 2.11}, "angles_deg": {"C122–Ga121–N4": 107, "Ga121–C122–Ga119": 117}, "imaginary_wavenumber_per_cm": 190, "stiff_vibrations_per_cm": [1420, 1431, 2989, 3145, 3173], "bonded_neighbours_Å": {"N4": "Ga13 1.93, Ga16 1.93, Ga18 1.94, Ga121 2.00", "Ga119": "N10 1.97, N5 2.01, N8 2.01, C122 2.37", "Ga121": "N4 2.00, C126 2.02, C130 2.02, C122 2.11", "C122": "H124 1.09, H123 1.09, H125 1.09, Ga121 2.11, Ga119 2.37"}, "bader_charges_e": {"N4": -1.64, "Ga119": 1.5, "Ga121": 1.44, "C122": -0.53, "sum over the atoms from the gas": 0.12}, "gap_eV": {"r²SCAN+rVV10": 1.56, "HSE06-D3(BJ)": 2.33}, "dipole_e_Å": 0.01}, {"state": "the path's end", "is": "a minimum", "energy_eV": -3.5, "lengths_Å": {"Ga121–N4": 1.89, "C122–Ga119": 1.95, "Ga121–C122": 3.78}, "stiff_vibrations_per_cm": [1451, 1453, 3039, 3124, 3127], "bonded_neighbours_Å": {"N4": "Ga121 1.89, Ga13 1.92, Ga16 1.92, Ga18 1.96", "Ga119": "C122 1.95, N10 2.02, N5 2.09, N8 2.09", "Ga121": "N4 1.89, C130 1.96, C126 1.96", "C122": "H125 1.09, H123 1.09, H124 1.09, Ga119 1.95"}, "bader_charges_e": {"N4": -1.65, "Ga119": 1.51, "Ga121": 1.41, "C122": -0.39, "sum over the atoms from the gas": 0.21}, "gap_eV": {"r²SCAN+rVV10": 1.21, "HSE06-D3(BJ)": 1.94}, "dipole_e_Å": -0.13}]}, "structures": {"about": "Positions in Å of the reacting groups and the atoms that hold them, with the vacuum along +z. The slab is periodic in its plane, so two bonded atoms may be printed a cell apart. The minima and saddles are r²SCAN+rVV10's.", "the path's start": "N4 4.59 1.58 16.76; N5 1.90 3.28 16.71; N8 4.47 4.76 16.71; N10 1.90 6.24 16.74; Ga13 3.71 0.07 15.95; Ga16 6.34 1.59 15.95; Ga18 3.71 3.10 15.95; Ga119 2.76 4.76 17.71; Ga121 4.60 1.56 18.76; C122 3.67 3.18 19.55; H123 2.63 3.13 19.20; H124 3.64 3.22 20.64; H125 4.23 4.05 19.20; C126 3.67 -0.07 19.55; H127 4.22 -0.96 19.21; H128 3.67 -0.10 20.64; H129 2.62 -0.02 19.24; C130 6.48 1.55 19.55; H131 6.51 1.53 20.64; H132 6.97 0.63 19.21; H133 6.97 2.48 19.24", "the saddle": "N4 4.58 1.59 16.76; N5 1.90 3.28 16.70; N8 4.47 4.76 16.70; N10 1.91 6.23 16.76; Ga13 3.71 0.07 15.95; Ga16 6.33 1.59 15.95; Ga18 3.70 3.12 15.95; Ga119 2.76 4.76 17.76; Ga121 4.60 1.56 18.76; C122 3.60 3.30 19.43; H123 2.66 3.02 18.95; H124 3.50 3.47 20.50; H125 4.31 3.97 18.95; C126 3.61 0.02 19.60; H127 4.13 -0.91 19.32; H128 3.62 0.06 20.69; H129 2.56 0.05 19.29; C130 6.43 1.65 19.60; H131 6.40 1.66 20.69; H132 6.98 0.73 19.32; H133 6.93 2.58 19.29", "the path's end": "N4 4.58 1.60 16.67; N5 1.91 3.28 16.76; N8 4.46 4.75 16.76; N10 1.90 6.23 16.75; Ga13 3.69 0.06 15.93; Ga16 6.35 1.60 15.93; Ga18 3.66 3.18 15.95; Ga119 2.72 4.81 17.93; Ga121 4.54 1.66 18.57; C122 2.77 4.73 19.87; H123 2.26 3.84 20.23; H124 2.26 5.61 20.28; H125 3.80 4.73 20.23; C126 3.12 0.83 19.63; H127 3.33 -0.24 19.76; H128 3.12 1.26 20.63; H129 2.13 0.94 19.19; C130 5.97 2.49 19.63; H131 5.60 2.69 20.63; H132 6.80 1.77 19.76; H133 6.37 3.40 19.19"}, "run_times": ["relaxations with the learned potential PET-MAD and D3(BJ) (120 atoms): 26 s on 8 vCPUs (Intel Xeon).", "search for the step's paths with the learned potential PET-MAD and D3(BJ) (133 atoms): 2,598 s on 16 vCPUs (AMD EPYC).", "r²SCAN+rVV10 relaxation in our DFT code, with the learned potential PET-MAD choosing the steps, 2 runs (120 to 133 atoms): 55 to 170 s each on 16 vCPUs (AMD EPYC).", "r²SCAN+rVV10 single point in our DFT code, with a search for lower electronic states, 5 runs (120 to 133 atoms): 97 to 563 s each on 16 vCPUs (AMD EPYC, Intel Xeon).", "r²SCAN+rVV10 relaxation of a molecule in our DFT code, with the learned potential PET-MAD choosing the steps (13 atoms): 19 s on 8 vCPUs (AMD EPYC).", "r²SCAN+rVV10 single point of a molecule in our DFT code, with a search for lower electronic states (13 atoms): 30 s on 8 vCPUs (AMD EPYC).", "r²SCAN+rVV10 search for saddles and their ends in our DFT code, with the learned potential PET-MAD choosing the steps (133 atoms): 702 s on 16 vCPUs (AMD EPYC).", "rev-vdW-DF2 single point of a molecule in our DFT code, with a search for lower electronic states (13 atoms): 15 s on 8 vCPUs (AMD EPYC).", "RPBE single point of a molecule in our DFT code, with a search for lower electronic states (13 atoms): 14 s on 8 vCPUs (AMD EPYC).", "HSE06-D3(BJ) single point of a molecule in our DFT code, with a search for lower electronic states (13 atoms): 25 s on 8 vCPUs (AMD EPYC).", "ωB97M-V single point of a molecule in our DFT code, with a search for lower electronic states (13 atoms): 55 s on 8 vCPUs (AMD EPYC).", "rev-vdW-DF2 single point in our DFT code, with a search for lower electronic states (120 atoms): 91 s on 16 vCPUs (AMD EPYC).", "RPBE single point in our DFT code, with a search for lower electronic states (120 atoms): 56 s on 16 vCPUs (AMD EPYC).", "HSE06-D3(BJ) single point in our DFT code, with a search for lower electronic states (120 atoms): 28 s on one H200.", "ωB97M-V single point in our DFT code, with a search for lower electronic states (120 atoms): 4,981 s on 16 vCPUs (AMD EPYC 9755).", "rev-vdW-DF2 single points on 3 structures in our DFT code, with a search for lower electronic states (133 atoms): 604 s on 16 vCPUs (Intel Xeon).", "RPBE single points on 3 structures in our DFT code, with a search for lower electronic states (133 atoms): 374 s on 16 vCPUs (Intel Xeon).", "HSE06-D3(BJ) single points on 3 structures in our DFT code, with a search for lower electronic states (133 atoms): 3,358 s on 16 vCPUs (Intel Xeon).", "ωB97M-V single points on 3 structures in our DFT code, with a search for lower electronic states (133 atoms): 19,785 s on 16 vCPUs (Intel Xeon).", "r²SCAN+rVV10 force constants by finite differences in our DFT code, 4 runs (120 to 133 atoms): 1,323 to 2,434 s each on 16 vCPUs (AMD EPYC, AMD EPYC 9755, Intel Xeon).", "r²SCAN+rVV10 force constants by finite differences in our DFT code (13 atoms): 222 s on 8 vCPUs (AMD EPYC)."]}